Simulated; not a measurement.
{"formula": "CsK2Cu3As2", "space_group": "R-3m", "property": "spin–orbit splittings at the band edges", "method": {"name": "r²SCAN with spin–orbit coupling", "program": "dft", "known_error": "In our tests on 11 semiconductors with no atom heavier than tellurium, r²SCAN's split-off energies were typically 5% under the measured ones (in Carrier and Wei, arXiv:cond-mat/0403409), while its gaps are usually too narrow, and its spin splittings have had only one test against measurement (Sakano et al., arXiv:1205.3005)."}, "notes": ["The bands, and so the gap, were made self-consistent with spin–orbit coupling, with no atom moved.", "The crystal has an inversion, which with time reversal keeps every level twofold, so no band's spins are split.", "Coordinates of k are in the reciprocal axes of the conventional cell.", "The remaining notes are on the crystal's structure and ground state.", "The gap in r²SCAN+rVV10 is typically 20 to 30% too narrow, by our tests."], "structure": {"cell": {"a": 5.798, "c": 20.827}, "sites": [["Cs", "3a", 0, 0, 0], ["K", "6c", 0, 0, 0.4115], ["Cu", "9d", 0.5, 0, 0.5], ["As", "6c", 0, 0, 0.2446]], "relaxed_in": "r²SCAN+rVV10", "starting_structure": "a calculated one from the Open Quantum Materials Database"}, "values": {"r²SCAN_gap_without_the_coupling_eV": 1.23, "r²SCAN_gap_with_the_coupling_eV": 1.19, "valence_top_at": "zone-boundary point k = (0, 0, 1.5)", "conduction_bottom_at": "zone-boundary point k = (0, 0, 1.5)", "valence_spin_splitting_meV": 0, "valence_spin_splitting_coefficient_α_eV_Å": 0, "conduction_spin_splitting_meV": 0, "conduction_spin_splitting_coefficient_α_eV_Å": 0}, "ground_state": {"method": "r²SCAN+rVV10", "program": "dft", "energy_above_hull_meV_per_atom": 0, "magnetic_order": "none"}, "notes_on_the_results": {"notes": ["Without the coupling, neither edge is a threefold level that lies clear of the other bands, so no split-off energy is given."]}, "run_times": {"this_property": ["r²SCAN single point, 2 runs (8 atoms): 9 s (4×4×4 k-mesh) and 11 s (196 k-points) on 4 vCPUs (Intel Xeon).", "r²SCAN single point with band energies, 2 runs (8 atoms, 4×4×4 k-mesh): 11 s (bands at 12 k-points) and 16 s (bands at 48 k-points) on 4 vCPUs (Intel Xeon).", "r²SCAN+SOC single point with band energies (8 atoms, 4×4×4 k-mesh, with a search for the band edges over many further k-points): 11 s on 16 vCPUs (Intel Xeon).", "Together these used 6.1 vCPU-minutes."]}}